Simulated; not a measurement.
{"formula": "Bi3FeO6", "space_group": "Cmc2_1", "property": "electric field gradients and quadrupole couplings", "method": {"name": "r²SCAN+U (U = 2.5 eV on Fe)", "program": "dft", "known_error": "In our tests on 74 crystals, none a known magnet or with a U, 83 quadrupole couplings lay typically 10% from the measured ones, but small ones can be far off, and in four salts with nearly degenerate d orbitals Fe's Mössbauer splittings were mostly 1.6 to 3 times too large."}, "notes": ["The gradients are for atoms at rest. Vzz is the tensor's principal value of largest size. A coupling is the size of eQVzz/h, for the isotope's tabulated quadrupole moment Q (Stone, IAEA, INDC(NDS)-0833, 2021, and for Bi arXiv:2503.19488). A site's number counts its element's sites in the structure's order. The gradients are calculated with harder PAW data than usual, which can change the gradients at elements other than Bi by about a tenth.", "Spin–orbit coupling is left out, which can move the gradients at and beside Bi. In our tests it moved some heavy elements' by next to nothing, and Bi's in Bi₂Se₃ by over half.", "The gradients are those of the magnetic state, whose order, uneven filling of the orbitals or slight distortion can give a site a gradient or an asymmetry that the structure's symmetry forbids. Where it makes a site's atoms differ, the largest is given. An NQR line leaves out the hyperfine field of that order, which would split it.", "The remaining notes are on the crystal's structure and ground state.", "In our tests on oxides, the gap in r²SCAN with a U missed measured ones by 0.5 eV on average, and was about as often too wide as too narrow.", "With spin–orbit coupling a gap in r²SCAN+U is usually too narrow, so it needn't be nearer the real one than the gap without.", "r²SCAN+U can choose the wrong magnetic order, or give one to a crystal that really has none."], "caution": "Some of these results are doubtful; see the notes after them.", "structure": {"cell": {"a": 9.512, "b": 11.786, "c": 5.503}, "sites": [["Bi", "4a", 0, 0.1028, 0], ["Bi", "8b", 0.193, 0.3836, -0.0132], ["Fe", "4a", 0, 0.3063, 0.54], ["O", "4a", 0, 0.2744, 0.2079], ["O", "4a", 0, 0.4421, 0.7199], ["O", "8b", 0.1526, 0.034, 0.252], ["O", "8b", 0.1631, 0.2468, 0.7009]], "relaxed_in": "r²SCAN+U (U = 2.5 eV on Fe)", "starting_structure": "a calculated one from the Alexandria database"}, "values": {"sites": {"Bi1": {"Vzz_1e21_V_per_m2": -34.9, "asymmetry": 0.71, "Vzz_axis": "at 43° to its shortest bond (to O)", "isotope": "209Bi", "quadrupole_coupling_size_MHz": 357, "highest_NQR_line_MHz": 56.9}, "Bi2": {"Vzz_1e21_V_per_m2": -22.2, "asymmetry": 0.57, "Vzz_axis": "at 26° to its shortest bond (to O)", "isotope": "209Bi", "quadrupole_coupling_size_MHz": 226, "highest_NQR_line_MHz": 36.7}, "Fe": {"Vzz_1e21_V_per_m2": -8.52, "asymmetry": 0.62}, "O1": {"Vzz_1e21_V_per_m2": 3.32, "asymmetry": 0.37, "isotope": "17O", "quadrupole_coupling_size_MHz": 2.06, "highest_NQR_line_MHz": 0.601}, "O2": {"Vzz_1e21_V_per_m2": -1.71, "asymmetry": 0.21, "isotope": "17O", "quadrupole_coupling_size_MHz": 1.06, "highest_NQR_line_MHz": 0.315}, "O3": {"Vzz_1e21_V_per_m2": 5.22, "asymmetry": 0.67, "isotope": "17O", "quadrupole_coupling_size_MHz": 3.23, "highest_NQR_line_MHz": 0.902}, "O4": {"Vzz_1e21_V_per_m2": 4.88, "asymmetry": 0.96, "isotope": "17O", "quadrupole_coupling_size_MHz": 3.02, "highest_NQR_line_MHz": 0.804}}}, "ground_state": {"method": "r²SCAN+U", "program": "dft", "energy_above_hull_meV_per_atom": 70, "magnetic_order": "antiferromagnetic"}, "notes_on_the_results": {"notes": ["By Löwdin's projections, Bi1's p orbital along the axis of Vzz holds 0.61 electrons, and the two across it 0.52 each on average; Bi2's p orbital along the axis of Vzz holds 0.57 electrons, and the two across it 0.54 each on average. These counts move charge from anions to cations, so they compare only between sites with like neighbours, and to about 0.03 electron. So small an imbalance says little about the gradient.", "Where the asymmetry is near 1, Vzz's sign and axis say little."]}, "run_times": {"this_property": ["r²SCAN+U single point with electric field gradients (20 atoms, 120 k-points, spin-polarised, 800 eV cutoff): 2.0 min on 16 vCPUs (Intel Xeon).", "r²SCAN+U single point (20 atoms, 120 k-points, spin-polarised): 91 s on 16 vCPUs (AMD EPYC).", "Together these used 56 vCPU-minutes."]}}